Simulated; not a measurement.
{"formula": "ScRuAl", "space_group": "Pnma", "property": "Bader charges", "method": {"name": "r²SCAN, with Bader's analysis of the density", "program": "our DFT code", "known_error": "In our tests on over 100 crystals, our DFT code's and VASP's mean charges of an element differed by 0.01 e in the median, and by about 0.3 e at most, in perchlorates, where our DFT code's match a calculation with all the electrons."}, "notes": ["A Bader charge is not an oxidation state: in a salt it's usually smaller, and in an alloy it also counts how the atoms share the space.", "Our own script averages the atoms' charges, and gives any maximum of the density on a bond between two like atoms of a non-metal or metalloid to those atoms.", "Electrons between the atoms, as in an electride, count as an atom's unless the density has a maximum there."], "caution": "The crystal's structure or ground state is in some doubt; see the notes after the results.", "values": {"mean_charges_e": {"Sc": 1.54, "Ru": -3.02, "Al": 1.48}, "mean_basin_volumes_Å3": {"Sc": 11.0, "Ru": 30.7, "Al": 8.8}}, "structure": {"cell": {"a": 6.528, "b": 3.886, "c": 7.96}, "sites": [["Sc", "4c", 0.0336, 0.25, 0.167], ["Ru", "4c", 0.2651, 0.25, 0.8523], ["Al", "4c", 0.1391, 0.25, 0.547]], "relaxed_in": "r²SCAN", "starting_structure": "a calculated one from the Alexandria database"}, "ground_state": {"method": "r²SCAN", "program": "our DFT code", "energy_above_hull_meV_per_atom": 58, "magnetic_order": "none"}, "notes_on_the_results": {"notes": ["The remaining notes are on the crystal's structure and ground state.", "Another structure of this formula, one from OQMD in space group I4mm, lies 56 meV per atom below the crystal."]}, "run_times": {"this_property": ["Our DFT code, r²SCAN single point with Bader charges (12 atoms, 480 k-points): 21 s on 16 vCPUs (Intel Xeon)."]}}